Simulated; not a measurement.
{"formula": "LaIrSb", "space_group": "Pnma", "property": "optical response and colour of a metal", "method": {"name": "r²SCAN", "program": "dft", "known_error": "In our tests on 21 metals, its reflectance near 633 nm missed the measured one by 4 percentage points in the median, but by 19 to 28 in copper, TiN and AuAl₂, and in an earlier test by 38 in VN."}, "notes": ["The spectrum is that of independent particles, without local fields or spin–orbit coupling. The free electrons' damping isn't calculated, but taken as 0.1 eV. The transitions between bands are smeared by 0.1 eV, and their lifetimes, which would smooth peaks and dips, are left out.", "A reflectance is a flat surface's at normal incidence, and the colour is that of its mirror reflection in daylight. They and ε are means over polarisations. The film is free-standing and has that mean ε, and the sunlight is AM1.5G. The sphere is far smaller than the wavelength, and a value for a range is a mean over photon energy. The dip is the lowest clear local minimum from 390 to 750 nm, and its place is only rough.", "r²SCAN misplaces the f levels of La, so the transitions from or to them are unreliable.", "The lowest plasmon is taken as the first energy at which ε₁ rises through zero with an ε₂ under 2, or under 5 if that zero is sharp. The strongest peak of energy loss can lie far higher. Over 8 eV ε₁ often grazes zero, so the plasmon can be many eV wide, and another zero could have counted. Its energy hasn't been tested against measurement."], "caution": "The crystal's structure or ground state is in some doubt; see the notes after the results.", "structure": {"cell": {"a": 7.572, "b": 4.639, "c": 7.98}, "sites": [["La", "4c", 0.0185, 0.25, 0.1911], ["Ir", "4c", 0.2995, 0.25, 0.9078], ["Sb", "4c", 0.1737, 0.25, 0.5857]], "relaxed_in": "r²SCAN", "starting_structure": "a calculated one from the Materials Project"}, "values": {"unscreened_plasma_energy_of_free_electrons_eV": 3.12, "least_unscreened_plasma_energy_over_polarisations_eV": 2.53, "polarisation_of_plasmon_and_onset": "along b", "lowest_plasmon_eV": 14.8, "interband_onset_eV": null, "reflectance_percent": {"450 nm": 45, "550 nm": 39, "633 nm": 41, "650 nm": 42}, "permittivity_at_633_nm": {"ε1": 4.0, "ε2": 12}, "dip_in_reflectance": {"wavelength_nm": 560, "reflectance_percent": 38}, "interband_ε2": {"0.5 eV": 39, "0.75 eV": 28, "1 eV": 24, "1.25 eV": 16, "1.5 eV": 17, "2 eV": 12, "3 eV": 13, "5 eV": 12}, "colour_CIELAB": {"L*": 69, "a*": 2, "b*": -5, "C*": 6}, "sunlight_absorbed_by_an_opaque_piece_percent": 52, "daylight_through_a_10_nm_film_percent": 35, "width_of_hyperbolic_range_eV": 0.0, "absorption_of_a_small_sphere_in_water_um2_per_um3": {"400 to 700 nm": 14, "700 to 1350 nm": 7.2}, "mean_interband_ε2_from_800_to_2500_nm": 23}, "ground_state": {"method": "r²SCAN", "program": "dft", "energy_above_hull_meV_per_atom": 42, "magnetic_order": "none"}, "notes_on_the_results": {"notes": ["The free electrons' plasma energy is 3.12 eV (2.5 along a, 4.0 along b and 2.7 along c). The plasmon is given for light polarised along b, where the crystal conducts best. That polarisation's ε₁ first rises through zero at 1.56 eV, but with an ε₂ of 12 that is too damped to count as a plasmon. The lowest zero that is sharp, or has little loss, is the plasmon at 14.80 eV.", "Up to 8 eV, the mean ε₂ of the transitions between bands has a local peak of 16 at 2.7 eV. For light polarised along b, the ε₂ of the transitions between bands is already over 1 at 0.3 eV, the lowest energy that is looked at, so no onset is given. A clear window, in which it stays under 1 just above the plasmon, is looked for only where the plasmon lies under 5 eV.", "At 633 nm, by axis, ε is 0.20 + 15i along a, 5.8 + 8.3i along b and 6.1 + 13i along c. Depending on the polarisation, it reflects 49% along a, 33% along b and 41% along c, a contrast of 16 points.", "The absorption of a small sphere of it in water has no strong, clear peak between 0.5 and 5 eV, but rises to 42 μm² per μm³ by 5 eV. The sphere's plasmon needs ε₁ near −3.5 and a small ε₂.", "From 4.94 eV to 6.28 eV, ε₁ is negative for one polarisation and positive for another, and that is the widest of several such stretches. But to count as hyperbolic it has to be larger in size than ε₂ in both, and no such range is 0.05 eV wide. Within that stretch it comes nearest at 5.69 eV, where ε is 0.03 + 7.9i along a, 1.3 + 10i along b and −1.1 + 9.1i along c.", "The remaining notes are on the crystal's structure and ground state.", "Learned potentials relaxed some other structures of this formula and put them higher, and DFT didn't calculate them, so one may still be lower."]}, "run_times": {"this_property": ["r²SCAN single point with independent-particle optics (12 atoms, 224 k-points, 112-point k-mesh for the optics, 235 bands, k·p interpolation between the k-points): 3.9 min on 4 vCPUs (AMD EPYC)."]}}